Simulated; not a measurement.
{"formula": "Cs2NaCoH6", "space_group": "P-3m1", "property": "electric field gradients and quadrupole couplings", "method": {"name": "r²SCAN", "program": "dft", "known_error": "In our tests on 74 crystals, 83 quadrupole couplings of various elements lay typically 10% from the measured ones, and within 25% four times in five, though small ones can be far off."}, "notes": ["The gradients are for atoms at rest. Vzz is the tensor's principal value of largest size. A coupling is the size of eQVzz/h, for the isotope's tabulated quadrupole moment Q (Stone, IAEA, INDC(NDS)-0833, 2021).", "Our tests had no ²H.", "The remaining notes are on the crystal's structure and ground state.", "The gap in r²SCAN is typically 20 to 30% too narrow, by our tests."], "values": {"sites": {"Cs": {"Vzz_1e21_V_per_m2": 10.7, "asymmetry": 0.0, "isotope": "133Cs", "quadrupole_coupling_size_MHz": 0.884, "highest_NQR_line_MHz": 0.189}, "Na": {"Vzz_1e21_V_per_m2": -3.73, "asymmetry": 0.0, "Vzz_axis": "along c", "isotope": "23Na", "quadrupole_coupling_size_MHz": 9.38, "highest_NQR_line_MHz": 4.69}, "Co": {"Vzz_1e21_V_per_m2": 0.84, "asymmetry": 0.0, "isotope": "59Co", "quadrupole_coupling_size_MHz": 8.5, "highest_NQR_line_MHz": 1.82}, "H": {"Vzz_1e21_V_per_m2": 0.94, "asymmetry": 0.16, "isotope": "2H", "quadrupole_coupling_size_MHz": 0.065, "highest_NQR_line_MHz": 0.051}}}, "structure": {"cell": {"a": 6.202, "c": 5.398}, "sites": [["Cs", "2d", "1/3", "2/3", 0.2899], ["Na", "1a", 0, 0, 0], ["Co", "1b", 0, 0, 0.5], ["H", "6i", 0.121, 0.879, 0.6622]], "relaxed_in": "r²SCAN", "starting_structure": "a calculated one from the Alexandria database"}, "ground_state": {"method": "r²SCAN", "program": "dft", "energy_above_hull_meV_per_atom": 0, "magnetic_order": "none"}, "run_times": {"this_property": ["r²SCAN single point with electric field gradients (10 atoms, 243 k-points): 11 s on 4 vCPUs (Intel Xeon)."]}}